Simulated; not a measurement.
{"formula": "FeOCl", "space_group": "Pmmn", "property": "the elastic constants, and the bulk, shear and Young's moduli", "method": {"name": "small strains, starting from the crystal as relaxed in PBE", "program": "our DFT code", "run_in": "PBE", "as_run": ["Our DFT code strained the relaxed crystal, in PBE."], "by_quantity": ["elastic constant C₁₁, elastic constant C₁₂, elastic constant C₁₃, elastic constant C₃₃, elastic constant C₄₄, elastic constant C₆₆: PBE; from a calculation that gave no moduli"], "in_general": "The cell is strained slightly along each independent direction, its atoms are relaxed, and the elastic constants are read from the stresses, in the ground state's own method and magnetic order. The moduli are Hill's means for a dense polycrystal at 0 K. They say how a perfect crystal gives at first, and nothing of when it yields or breaks. Our DFT code, VASP or ABINIT gives the forces and stresses, and our own scripts fit the constants to them. Outside our DFT code they also relax the atoms, and they correct VASP's stress for its cutoff."}, "notes": ["Our DFT code strained the relaxed crystal, in PBE."], "caution": "Some of these results are doubtful; see the notes after them.", "values": {"bulk_modulus_in_GPa": null, "shear_modulus_in_GPa": null, "Young's_modulus_in_GPa": null}, "structure": {"origin_choice": 2, "cell": {"a": 3.378, "b": 3.694, "c": 8.907}, "sites": [["Fe", "2a", 0.25, 0.25, 0.1065], ["O", "2b", 0.25, 0.75, 0.0452], ["Cl", "2b", 0.25, 0.75, 0.7069]], "relaxed_in": "PBE", "starting_structure": "a measured one from the Crystallography Open Database"}, "notes_on_the_results": {"notes": ["Elastic constants in GPa (atoms relaxed under strains of about 1%, x along a and y in the plane of a and b, averaged over magnetic domains): C₁₁ = 105, C₁₂ = 44.1, C₁₃ = 1.3, C₂₂ = 111, C₂₃ = 1.0, C₃₃ = 3.2, C₄₄ = 0.3, C₅₅ = 0.5, C₆₆ = 40.9.", "Hill's mean would give a bulk modulus of 19.0 GPa and a shear modulus of 10.4 GPa. Those may be far off, and don't count as results, since the strain ε₄ costs too little to tell whether the crystal is mechanically stable."]}, "run_times": {"this_calculation": ["Our DFT code, PBE relaxation in a fixed cell for the elastic constants, 9 runs (12 atoms, 1,008 k-points, spin-polarised): from 21 s (1 step) to 3.7 min (6 steps) on 16 vCPUs, summing to 17 min.", "Our DFT code, PBE single point for the elastic constants (12 atoms, 1,008 k-points, spin-polarised): 17 s on 16 vCPUs (AMD EPYC).", "Together these used 4.5 vCPU-hours."]}}